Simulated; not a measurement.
{"formula": "K3CeTh2Se6", "space_group": "C2/m", "property": "magnetic ground state among collinear orders", "method": {"name": "r²SCAN+rVV10", "program": "dft", "known_error": "On compounds of Ce, Yb and the actinides in our tests, it told rightly whether a magnet has a net moment or is an antiferromagnet in 29 of 41, and gave moments to 30 of 43 that have no magnetic order. Its competing phases and elements may have used any of our builds. Put on one zero, their energies agreed within 0.13 meV per atom in nine of ten, but about one magnetic run in fifty ended in another state."}, "notes": ["The moments are spins alone, and a site's is that within a sphere whose radius is about 0.4 of its atom's shortest bond.", "The values with spin–orbit coupling rest on a further run, with no atom moved and the spins started along c. All the others leave it out. A small change in Ce's spin doesn't show that the coupling matters little.", "r²SCAN leaves the 4f electron of trivalent Ce at the Fermi level, which can make an insulator a metal. A partly filled 4f shell has several states in r²SCAN, and a calculation can end in one that is up to 0.1 eV per atom above the lowest.", "r²SCAN+rVV10 can give a metal moments that are too large, or that the real one lacks, and can choose the wrong order.", "The moment on Ce is the spin alone, without the orbital moment, which opposes the spin and is usually larger."], "caution": "Some of these results are doubtful; see the notes after them.", "values": {"magnetic_order": "antiferromagnetic", "kind_of_order_is_decided_in_this_method": false, "net_moment_μB_per_formula_unit": 0.0, "site_moments_μB": {"Ce": [1.13, -1.13]}, "with_spin_orbit": {"sizes_of_spin_moments_μB": {"Ce": 1.1}}, "without_it_on_the_same_k_points": {"sizes_of_spin_moments_μB": {"Ce": 1.11}}, "list_of_orders": [{"order": "the ground state's order (spins opposed in 2/3 of the Ce–Ce pairs at 7.39 Å and none at 8.04 Å)", "energy_meV_per_magnetic_atom": -29}, {"order": "spins opposed in none of the Ce–Ce pairs at 7.39 Å and all at 8.04 Å", "energy_meV_per_magnetic_atom": -1.4}, {"order": "parallel spins", "energy_meV_per_magnetic_atom": 0}, {"order": "spins opposed in 2/3 of the Ce–Ce pairs at 7.39 Å and all at 8.04 Å", "energy_meV_per_magnetic_atom": 4.3}]}, "structure": {"cell": {"a": 7.39, "b": 12.795, "c": 8.038, "beta": 107.84}, "sites": [["K", "2a", 0, 0, 0], ["K", "4g", 0, 0.3356, 0], ["Ce", "2d", 0, 0.5, 0.5], ["Th", "4h", 0, 0.1673, 0.5], ["Se", "4i", 0.2324, 0, 0.7188], ["Se", "8j", 0.2438, 0.3301, 0.7202]], "relaxed_in": "r²SCAN+rVV10", "starting_structure": "a calculated one from the Alexandria database"}, "ground_state": {"method": "r²SCAN+rVV10", "program": "dft", "energy_above_hull_meV_per_atom": 45}, "notes_on_the_results": {"notes": ["By their coarse meshes of k-points, the list's energies can be several meV off.", "The magnetic order is undecided, since the states that were compared may fill their orbitals differently. The values are for the one that ends lowest. Spins are opposed in 2/3 of the Ce–Ce pairs at 7.39 Å and in none at 8.04 Å. The spins form alternating (110) layers, 6.2 Å apart. With its spins parallel, the net moment is 1.99 μB per formula unit, which counts the spin outside the spheres too.", "This is the lowest state found from seven collinear starts. The list's distances and energies, per Ce, are from rougher runs with fewer k-points, on the structure relaxed from parallel spins. With the two compared states relaxed and with the full k-points, this state lies 97 meV per Ce below parallel spins. The list leaves out further states, from +5.6 up.", "In our runs on such 4f spins, the parallel order and the best opposed one mostly lie within a few meV, so a difference this large probably comes from another filling of the 4f orbitals. So the order is in doubt."]}}